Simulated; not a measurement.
{"material": "amorphous SiO₂/largely crystalline HfO₂ with an oxide layer of 75% Th and 25% B", "family": "dipole layers between amorphous silica and largely crystalline hafnia", "design": {"dopant": "B", "codopant": "Th", "share": 75}, "added_cations_1e14_per_cm2": {"B": 1.81, "Th": 5.44}, "method": "Learned potentials made this structure. NEP89 quenched the two films, and PET-MAD relaxed them, and then, with every mass set to 25 u, melted the middle of the stack at 5000 K, held it at 3200 K for 4.5 ps, cooled it to 1400 K in 9 ps and then to 100 K, and relaxed it. r²SCAN at 500 eV (PAW, Γ point, dipole correction) then relaxed it for up to 12 steps, towards 0.12 eV/Å. Atoms tagged 0 stayed where the potentials put them, and those tagged 2 moved as one body. The undoped stacks' and crystalline oxides' values were calculated beforehand in the DFT code, with the same PAW files. A threshold shift is the vacuum step of a blank, which is the same stack with a layer of HfO₂, less this stack's.", "check_against_measurements": "This method missed its check: for six elements, differences between mean shifts were 0.32 V off, where 0.25 was allowed and predicting no change gives 0.44. That supports a large change's direction, and not its size. The other quantities are unchecked. No measured shift was compared for B. No measured shift was compared for Th.", "limits": "There is no silicon channel, gate metal or fixed charge, and the layer was put at the interface by hand. The potentials have no explicit long-range electrostatics. PET-MAD's energies favour large dipoles more than r²SCAN's do, so it probably exaggerates differences between layers. The slab's free faces can set its gap. The melt's height is fixed by an assumed volume for each oxide, which the added thickness mostly repeats.", "note": "This is one small glass. Its step scatters from glass to glass by 0.6 to 1.2 V, depending on the layer, so only the mean of many is a prediction. A state's shares are as the DFT code divides it among the atoms, and another division would give other shares.", "zero_of_the_shifts": "The blank only adds HfO₂ to HfO₂, which should shift nothing, yet its vacuum step lies 0.26 ± 0.05 V from that of the stack with no layer, for an unknown cause. So the zero of these shifts is unsure by about that much, and those from the blank were mostly more negative than the measured ones.", "threshold_shift_of_all_cells_V": {"mean": -0.376, "standard_error": 0.064, "cells": 128, "mean_from_the_stack_with_no_layer": -0.111}, "r2SCAN": {"vacuum_step_hafnia_less_silica_eV": -0.998, "slab_gap_eV": 4.223, "highest_filled_state_shares": {"Si": 0.0, "O": 0.95, "Hf": 0.04, "B": 0.0, "Th": 0.01}, "lowest_empty_state_shares": {"Si": 0.03, "O": 0.42, "Hf": 0.08, "B": 0.0, "Th": 0.46}, "threshold_shift_V": -0.919, "largest_force_left_eV_per_angstrom": 0.046, "dopants": {"B": {"effective_coordination_number": 2.97, "oxygen_bond_angstrom": 1.376, "share_of_its_oxygens_on_Si": 0.33, "share_of_its_oxygens_on_Hf": 0.5}, "Th": {"effective_coordination_number": 5.45, "oxygen_bond_angstrom": 2.325, "share_of_its_oxygens_on_Si": 0.34, "share_of_its_oxygens_on_Hf": 0.66}}, "Si_O_Si_bridges": 40, "oxygens_on_one_Si": 16, "O_O_bonds": 0}, "structure_from_the_learned_potentials": {"cell_angstrom": [10.5, 10.5, 29.0], "elements": "Si Si O O Si O Si O O O O O Si O O O Si O O O O Si O O Si O O O O O Si O O O O O O Si O O Si O O O Si O O O O O O Si O Si O O O Si O Si Si O Si Si Si Si Si O Si O Si O O O O Hf O Hf O O Hf O O Hf Hf Hf O Hf Hf O Hf O O O O O O O O Hf Hf O O O Hf Hf O Hf O O O O O Hf O O Hf Hf O O O Hf O O O O O Hf O O O Hf Hf O O O O Hf Hf Hf O O O O O B O O O O Th O O Th O Th Th O B Th O O O O O Th O", "tags": "11101100101010010100111100111001100011101110011100100000011110100000011022212222111112112111122221212221221222112112221111211121112221221121212111111111111111111111111", "positions_angstrom": [[8.336, 4.909, 12.579], [1.939, 6.078, 12.827], [9.406, 7.499, 9.826], [8.092, 8.083, 7.495], [0.143, 2.617, 8.807], [10.133, 1.317, 9.605], [3.524, 4.917, 7.52], [3.116, 3.634, 6.576], [3.429, 9.603, 12.918], [4.098, 6.416, 5.028], [4.511, 3.14, 11.251], [0.769, 2.7, 5.599], [3.086, 8.52, 11.804], [2.774, 8.664, 5.998], [2.64, 6.227, 7.161], [7.575, 1.416, 9.452], [5.498, 5.743, 5.661], [1.476, 6.014, 14.342], [1.29, 6.825, 5.073], [4.812, 10.078, 5.592], [2.769, 9.044, 10.302], [4.776, 3.446, 9.679], [3.422, 5.455, 12.738], [3.845, 0.774, 10.664], [6.309, 0.128, 5.786], [5.06, 5.32, 7.167], [5.663, 1.231, 12.749], [0.947, 1.848, 19.206], [3.588, 4.379, 9.06], [6.863, 2.955, 7.23], [2.055, 2.389, 6.555], [5.085, 2.094, 8.828], [4.462, 7.582, 11.638], [10.346, 6.828, 7.414], [1.585, 2.335, 8.114], [8.13, 5.674, 8.508], [1.468, 2.587, 14.488], [8.778, 0.989, 10.446], [8.946, 9.981, 10.937], [6.619, 6.899, 5.604], [0.425, 3.922, 11.54], [0.185, 3.772, 9.949], [6.041, 6.778, 9.691], [3.594, 10.123, 8.027], [2.75, 7.057, 5.767], [7.824, 5.439, 11.111], [6.197, 4.186, 9.616], [5.342, 9.324, 9.825], [6.418, 1.572, 5.027], [9.166, 7.465, 5.173], [8.467, 1.848, 11.768], [3.431, 10.082, 6.421], [10.021, 4.987, 5.662], [7.791, 7.989, 5.887], [2.642, 0.963, 6.057], [6.151, 4.342, 5.053], [6.517, 0.387, 7.372], [6.905, 7.494, 15.54], [1.83, 7.646, 12.321], [3.88, 10.028, 9.616], [4.308, 1.664, 11.941], [9.66, 3.036, 7.582], [7.057, 5.514, 9.683], [9.029, 7.041, 8.334], [10.364, 6.546, 5.803], [6.956, 3.012, 5.597], [6.589, 1.735, 8.257], [8.534, 3.008, 5.2], [9.867, 3.431, 6.008], [0.987, 5.422, 11.709], [5.746, 8.02, 10.676], [7.341, 9.453, 5.334], [5.918, 7.428, 23.967], [8.31, 9.177, 21.959], [3.11, 0.427, 23.914], [8.289, 10.424, 16.006], [5.589, 2.178, 22.156], [9.727, 0.424, 22.445], [5.917, 0.428, 23.967], [3.061, 9.179, 21.957], [2.386, 6.273, 16.087], [1.971, 7.123, 19.565], [3.474, 2.49, 18.125], [2.697, 2.488, 19.939], [9.466, 2.224, 19.267], [7.062, 9.177, 23.544], [6.32, 3.356, 17.025], [8.575, 9.093, 19.723], [4.476, 7.428, 22.44], [8.628, 6.326, 13.273], [5.649, 5.287, 16.984], [8.487, 5.723, 18.183], [5.882, 5.654, 19.052], [5.589, 5.677, 22.155], [3.06, 2.179, 21.958], [0.668, 0.424, 23.97], [3.06, 5.681, 21.958], [5.709, 7.885, 14.456], [8.358, 3.928, 23.919], [7.74, 5.747, 19.944], [1.813, 5.675, 23.545], [5.917, 3.929, 23.968], [0.338, 9.176, 22.157], [7.116, 7.612, 20.197], [7.063, 5.677, 23.545], [1.813, 2.175, 23.545], [9.303, 4.009, 20.22], [7.062, 2.176, 23.545], [0.668, 3.926, 23.973], [3.108, 3.927, 23.913], [8.178, 8.423, 15.473], [4.337, 7.512, 20.335], [8.31, 2.179, 21.96], [2.786, 8.982, 19.812], [6.153, 7.431, 17.008], [3.11, 7.428, 23.916], [9.726, 7.425, 22.445], [4.477, 3.928, 22.441], [6.135, 10.418, 16.235], [10.019, 3.215, 17.629], [9.38, 0.377, 20.256], [3.482, 5.644, 19.747], [0.338, 5.675, 22.158], [6.942, 8.141, 11.728], [4.314, 5.413, 15.357], [9.556, 7.281, 20.24], [0.337, 2.176, 22.16], [7.445, 1.816, 13.41], [4.274, 3.862, 20.378], [2.524, 8.41, 15.87], [0.67, 7.425, 23.97], [1.814, 9.174, 23.544], [9.726, 3.925, 22.446], [0.653, 7.054, 16.981], [8.359, 7.428, 23.919], [8.359, 0.426, 23.917], [3.837, 0.55, 20.159], [5.687, 7.99, 18.861], [4.477, 0.429, 22.442], [0.642, 9.088, 17.013], [5.588, 9.178, 22.154], [9.228, 9.186, 17.816], [8.31, 5.68, 21.96], [8.213, 0.121, 14.027], [3.249, 1.794, 13.17], [7.37, 2.488, 16.803], [4.147, 9.195, 18.306], [9.612, 3.946, 12.485], [3.363, 0.716, 16.328], [7.807, 1.68, 17.876], [4.152, 9.738, 15.002], [6.696, 9.746, 19.015], [1.865, 4.385, 19.708], [5.084, 0.852, 18.087], [7.812, 2.109, 15.56], [9.124, 8.098, 11.9], [1.439, 2.327, 16.705], [3.815, 6.026, 17.746], [2.012, 2.413, 13.285], [5.401, 5.792, 13.448], [1.441, 2.8, 12.082], [1.44, 9.74, 18.618], [1.655, 4.587, 16.868], [7.102, 4.027, 13.219], [10.401, 0.253, 16.108], [0.186, 5.525, 18.589], [6.904, 5.847, 15.374]]}, "structure_after_r2SCAN": {"cell_angstrom": [10.5, 10.5, 29.0], "elements": "Si Si O O Si O Si O O O O O Si O O O Si O O O O Si O O Si O O O O O Si O O O O O O Si O O Si O O O Si O O O O O O Si O Si O O O Si O Si Si O Si Si Si Si Si O Si O Si O O O O Hf O Hf O O Hf O O Hf Hf Hf O Hf Hf O Hf O O O O O O O O Hf Hf O O O Hf Hf O Hf O O O O O Hf O O Hf Hf O O O Hf O O O O O Hf O O O Hf Hf O O O O Hf Hf Hf O O O O O B O O O O Th O O Th O Th Th O B Th O O O O O Th O", "tags": "11101100101010010100111100111001100011101110011100100000011110100000011022212222111112112111122221212221221222112112221111211121112221221121212111111111111111111111111", "positions_angstrom": [[8.296, 4.984, 12.612], [1.877, 6.075, 12.766], [9.422, 7.535, 9.798], [8.092, 8.083, 7.495], [0.126, 2.583, 8.809], [10.121, 1.262, 9.584], [3.524, 4.917, 7.52], [3.116, 3.634, 6.576], [3.247, 9.588, 12.846], [4.098, 6.416, 5.028], [4.409, 3.145, 11.242], [0.769, 2.7, 5.599], [3.0, 8.508, 11.716], [2.774, 8.664, 5.998], [2.64, 6.227, 7.161], [7.574, 1.414, 9.439], [5.498, 5.743, 5.661], [1.414, 6.19, 14.277], [1.29, 6.825, 5.073], [4.812, 10.078, 5.592], [2.735, 9.031, 10.211], [4.776, 3.477, 9.7], [3.359, 5.458, 12.697], [3.796, 0.773, 10.648], [6.309, 0.128, 5.786], [5.06, 5.32, 7.167], [5.573, 1.276, 12.753], [0.613, 2.146, 19.209], [3.598, 4.408, 9.062], [6.863, 2.955, 7.23], [2.055, 2.389, 6.555], [5.102, 2.131, 8.844], [4.405, 7.607, 11.603], [10.346, 6.828, 7.414], [1.585, 2.335, 8.114], [8.13, 5.674, 8.508], [1.397, 2.709, 14.444], [8.759, 0.983, 10.446], [8.864, 9.981, 10.963], [6.619, 6.899, 5.604], [0.311, 3.866, 11.56], [0.074, 3.723, 9.967], [6.069, 6.808, 9.714], [3.594, 10.123, 8.027], [2.75, 7.057, 5.767], [7.944, 5.533, 11.099], [6.205, 4.221, 9.735], [5.338, 9.347, 9.854], [6.418, 1.572, 5.027], [9.166, 7.465, 5.173], [8.43, 1.89, 11.733], [3.431, 10.082, 6.421], [10.021, 4.987, 5.662], [7.791, 7.989, 5.887], [2.642, 0.963, 6.057], [6.151, 4.342, 5.053], [6.517, 0.387, 7.372], [6.674, 7.772, 15.554], [1.741, 7.596, 12.134], [3.87, 10.03, 9.606], [4.226, 1.675, 11.923], [9.66, 3.036, 7.582], [7.085, 5.543, 9.717], [9.029, 7.041, 8.334], [10.364, 6.546, 5.803], [6.956, 3.012, 5.597], [6.589, 1.735, 8.257], [8.534, 3.008, 5.2], [9.867, 3.431, 6.008], [0.904, 5.348, 11.719], [5.738, 8.04, 10.707], [7.341, 9.453, 5.334], [5.501, 7.764, 23.938], [7.894, 9.513, 21.931], [2.694, 0.763, 23.886], [8.045, 10.693, 16.067], [5.172, 2.514, 22.127], [9.311, 0.76, 22.416], [5.501, 0.764, 23.939], [2.644, 9.515, 21.929], [2.184, 6.56, 16.067], [1.596, 7.472, 19.482], [3.132, 2.777, 18.091], [2.358, 2.811, 19.907], [9.155, 2.53, 19.233], [6.645, 9.513, 23.516], [6.079, 3.625, 16.983], [8.192, 9.421, 19.678], [4.059, 7.764, 22.412], [8.632, 6.376, 13.325], [5.454, 5.578, 17.021], [8.076, 5.969, 18.086], [5.569, 5.97, 19.063], [5.172, 6.013, 22.126], [2.643, 2.515, 21.929], [0.252, 0.76, 23.942], [2.643, 6.017, 21.93], [5.497, 8.141, 14.451], [7.942, 4.265, 23.89], [7.438, 6.098, 19.91], [1.397, 6.011, 23.517], [5.501, 4.265, 23.94], [-0.078, 9.512, 22.129], [6.738, 7.952, 20.168], [6.646, 6.013, 23.517], [1.397, 2.512, 23.516], [8.94, 4.331, 20.162], [6.646, 2.513, 23.517], [0.251, 4.262, 23.944], [2.692, 4.264, 23.885], [7.948, 8.694, 15.519], [3.953, 7.837, 20.313], [7.893, 2.515, 21.932], [2.432, 9.305, 19.772], [5.884, 7.715, 16.994], [2.693, 7.764, 23.888], [9.309, 7.761, 22.417], [4.06, 4.265, 22.412], [5.864, 10.705, 16.168], [9.738, 3.508, 17.586], [8.988, 0.703, 20.23], [3.063, 5.981, 19.718], [-0.079, 6.012, 22.13], [6.899, 8.113, 11.796], [4.14, 5.692, 15.39], [9.15, 7.579, 20.169], [-0.079, 2.512, 22.132], [7.36, 1.952, 13.361], [3.879, 4.206, 20.351], [2.276, 8.708, 15.814], [0.253, 7.762, 23.941], [1.398, 9.51, 23.516], [9.309, 4.261, 22.418], [0.386, 7.329, 16.875], [7.942, 7.764, 23.891], [7.943, 0.762, 23.889], [3.506, 0.892, 20.132], [5.316, 8.261, 18.833], [4.061, 0.765, 22.414], [0.407, 9.364, 16.938], [5.172, 9.514, 22.126], [8.957, 9.526, 17.792], [7.893, 6.016, 21.932], [8.104, 0.332, 14.076], [3.149, 1.758, 13.159], [7.118, 2.751, 16.737], [3.818, 9.506, 18.288], [9.526, 3.945, 12.559], [3.149, 0.99, 16.299], [7.558, 1.928, 17.8], [3.947, 10.035, 14.916], [6.36, 10.037, 18.913], [1.481, 4.706, 19.613], [4.759, 1.13, 18.038], [7.555, 2.374, 15.496], [9.125, 8.066, 11.874], [1.196, 2.58, 16.669], [3.552, 6.369, 17.744], [1.918, 2.417, 13.257], [5.294, 5.982, 13.492], [1.325, 2.71, 12.042], [1.169, 10.097, 18.516], [1.381, 4.872, 16.794], [6.986, 4.178, 13.174], [10.189, 0.553, 16.089], [-0.189, 5.771, 18.401], [6.737, 6.126, 15.39]]}, "run_times": ["melt and quench of 2 cells with the learned potential PET-MAD, 64 runs (167 atoms): 2,367 to 5,486 s each on 4 vCPUs (AMD EPYC, Intel Xeon).", "r²SCAN relaxation, 128 runs (167 atoms): 151 to 1,305 s each on 16 vCPUs (AMD EPYC, Intel Xeon).", "HSE06 single point, 4 runs (167 atoms): 779 to 1,494 s each on 16 vCPUs (AMD EPYC, Intel Xeon)."]}